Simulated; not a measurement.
{"formula": "CrOF", "space_group": "Cmcm", "property": "band gap and magnetic moments under pressure", "method": {"name": "r²SCAN+U+rVV10 (U = 1 eV on Cr), from cells of slightly less and more volume with the shape and atoms relaxed, at 0 K", "program": "dft", "known_error": "In our tests of r²SCAN on nine mostly stiff crystals without moments, the gap's dE/d ln V was on average 1.0 eV from the measured one and its dE/dP 7 meV per GPa, though a soft crystal's error per GPa can be many times that, and those tests say nothing of a magnet's slopes."}, "notes": ["Its molecules, chains or layers are only weakly bound to one another, so the modulus, and any slope per GPa, is rough.", "The remaining notes are on the crystal's structure and ground state.", "In our tests on oxides, the gap in r²SCAN with a U missed measured ones by 0.5 eV on average, and was about as often too wide as too narrow.", "r²SCAN+U+rVV10 can choose the wrong magnetic order, or give one to a crystal that really has none."], "caution": "Some of these results are doubtful; see the notes after them.", "values": {"gap_slope_with_pressure_meV_per_GPa": 20.8, "gap_slope_with_log_volume_eV": -0.75, "least_direct_gap_slope_with_log_volume_eV": -0.76, "log_moment_slope_with_log_volume": 0.03, "hydrostatic_bulk_modulus_GPa": 35.9}, "structure": {"cell": {"a": 3.878, "b": 13.027, "c": 2.985}, "sites": [["Cr", "4c", 0, 0.1842, 0.25], ["O", "4c", 0, 0.7143, 0.25], ["F", "4c", 0, 0.9103, 0.25]], "relaxed_in": "r²SCAN+U+rVV10 (U = 1 eV on Cr)", "starting_structure": "a calculated one from the Alexandria database"}, "ground_state": {"method": "r²SCAN+U+rVV10", "program": "dft", "energy_above_hull_meV_per_atom": 72, "band_gap_eV": 2.45, "magnetic_order": "ferromagnetic", "kind_of_order_is_decided_in_this_method": false}, "notes_on_the_results": {"notes": ["With 2% less and more volume (steps of 0.02 in ln V), and the shape and atoms relaxed, in the same magnetic order, the pressure changes by +0.85 and −0.59 GPa, which is a bulk modulus of 35.9 GPa. Each 1% of volume changes a by 0.08%, b by 0.90% and c by 0.02%.", "The r²SCAN+U+rVV10 gap changes by +18 meV when squeezed and by −12 meV when stretched, so dE/d ln V is −0.75 eV and dE/dP is 20.8 meV per GPa.", "The gap stays direct, so the least direct gap has nearly the same slope.", "The integral of the spin density's size, which is 1.02 μB per atom, changes by −0.07% when squeezed and by +0.06% when stretched, so d ln m/d ln V is 0.03. The net moment doesn't change.", "In this method a strain lowers the structure's energy, so it is mechanically unstable, and these results are for it with its symmetry kept.", "A slope of under 1 eV in the volume is within the method's error, so even its sign is unsure.", "The remaining notes are on the crystal's structure and ground state.", "Another structure of this formula, one from the Materials Project in space group Pmmn, lies 29 meV per atom below the crystal.", "The magnetic order is undecided, since the lowest states are too close to rank with confidence."]}, "run_times": {"this_property": ["r²SCAN+U+rVV10 relaxation in a fixed cell, 6 runs (6 atoms, 576 k-points, spin-polarised): from 9 s to 13 s (both of those: 4 steps) on 16 vCPUs (AMD EPYC), summing to 65 s.", "r²SCAN+U+rVV10 single point with band energies, 3 runs (6 atoms, 576 k-points, bands at 78 k-points, spin-polarised): 5 to 8 s each on 16 vCPUs (AMD EPYC), summing to 20 s.", "Together these used 23 vCPU-minutes."]}}